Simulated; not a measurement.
{"formula": "CuSiO3", "space_group": "R-3", "property": "surface energy and band edges", "of": {"face": "(0 2 -2 1)", "termination": "Cu, with O (out of CuO2) at 0.80 Å, O at 1.41 Å, O (out of SiO) at 1.92 Å, Si (out of SiO) at 2.20 Å, SiO at 2.99 Å, O at 3.14 Å, CuO (out of CuO2) at 3.37 Å, Cu at 3.78 Å, 2 O at 3.96 Å and Si at 4.27 Å beneath it as cut"}, "method": {"name": "r²SCAN on a slab", "program": "dft"}, "notes": ["The cut isn't flat, but goes round some atoms.", "The cut breaks 10.4 Cu–O (1.92 Å) bonds per nm², for the two new faces together.", "The slab is bare and stoichiometric. A learned potential (PET-OMat) chose its cut and starting positions, from which r²SCAN relaxed it, with its middle held.", "The remaining notes are on the crystal's structure and ground state.", "r²SCAN can choose the wrong magnetic order, or give one to a crystal that really has none."], "caution": "Some of these results are doubtful; see the notes after them.", "values": {"surface_energy_J_per_m2": null, "ionisation_energy_eV": null, "electron_affinity_eV": null}, "structure": {"cell": {"a": 14.459, "c": 7.736}, "sites": [["Cu", "18f", 0.0102, 0.4089, 0.4448], ["Si", "18f", 0.0423, 0.825, 0.5372], ["O", "18f", 0.0166, 0.7173, 0.4304], ["O", "18f", 0.0573, 0.5543, 0.375], ["O", "18f", 0.0707, 0.1817, 0.4155]], "relaxed_in": "r²SCAN", "starting_structure": "a measured one from the Crystallography Open Database", "slab": {"atoms": 180, "thickness_A": 29.2, "surface_cell": {"a": 9.81, "b": 9.81, "gamma": 94.9}}}, "ground_state": {"method": "r²SCAN", "program": "dft", "energy_above_hull_meV_per_atom": 50, "magnetic_order": "antiferromagnetic"}, "notes_on_the_results": {"notes": ["The slab, or the cell that it's set against, may not have kept the crystal's state of spins and orbitals, since the slab has under a quarter of that cell's gap. So its figures are unreliable, and none is given as a value.", "The remaining notes are on the crystal's structure and ground state.", "Without a U, the gap in r²SCAN of a compound with moments on an open d shell can be several times too narrow."], "on_the_method": {"known_error": "None applies, since it gives no value."}}, "run_times": {"this_property": ["The learned potential PET-OMat, first guess at the structure, which DFT may not use (60 atoms): 12 s on 4 vCPUs (AMD EPYC).", "The learned potential PET-OMat, screening and relaxations of candidate slabs, 6 runs: from 10 s (at most 96 atoms) to 22 min (at most 200 atoms, 9 faces) on 16 vCPUs (AMD EPYC), summing to 31 min.", "r²SCAN relaxation in a fixed cell, 6 runs (spin-polarised, cell with vacuum): from 3.0 min (120 atoms, 4 k-points, 5 steps) to 8.0 min (180 atoms, 6 k-points, 8 steps) on 16 vCPUs (AMD EPYC), summing to 33 min.", "r²SCAN single point, 12 runs (spin-polarised): from 37 s (60 atoms, 24 k-points) to 6.4 min (180 atoms, 9 k-points, cell with vacuum) on 16 vCPUs (AMD EPYC), summing to 28 min.", "r²SCAN single point with band energies, 4 runs (spin-polarised): from 19 s (60 atoms, 3×3×3 k-mesh, bands at 1 k-point) to 10 min (180 atoms, 9 k-points, bands at 14 k-points, cell with vacuum) on 16 vCPUs (AMD EPYC), summing to 30 min.", "HSE06 single point with band energies (60 atoms, 2×2×2 k-mesh, bands at 2 k-points, spin-polarised): 81 s on 32 vCPUs (AMD EPYC).", "HSE06 single point, 3 runs (120 atoms, spin-polarised, cell with vacuum): from 50 min (2 k-points) to 12 h (4 k-points) on 32 vCPUs, summing to 17 h.", "Together these used 574 vCPU-hours.", "These runs were for 3 cuts of its faces together."]}}